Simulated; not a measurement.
{"step": "Ru(tmm)(CO)* → Ru(tmm)* + CO*", "abbreviations": {"tmm": "trimethylenemethane, C4H6"}, "face": "CsCl-type RuSi(110)", "about": "Part of a network of reactions for the thermal atomic layer deposition of RuSi on itself. The slab was cut from the crystal at rev-vdW-DF2's lattice (a = 2.931 Å), and is 6.3 Å thick, with its lowest 50% of atoms held and Ru and Si outermost. In rev-vdW-DF2 it had the lowest surface energy of 8 endings of 5 low-index faces that aren't polar, each in its smallest cell, at chemical potentials midway between those of the film's equilibria with its two neighbouring solids. In rev-vdW-DF2's tests of this slab with Cl, CO and an adatom, a finer k-mesh than the energies' moved an energy of adsorption by up to 0.03 eV (1.5%), a wider cell (where the site was the same) by 0.02 eV (1.1%), and more held layers by 0.04 eV (2.2%), where the percentages are of those energies' mean size. The film is taken to be this form of the crystal, though it may grow in another, or be amorphous.", "method": "Plane-wave PAW DFT in our DFT code. rev-vdW-DF2 made the structures and vibrations, from starts that learned potentials proposed, and r²SCAN+rVV10, optB88-vdW and RPBE are single points on those structures. optB88-vdW is close kin to rev-vdW-DF2, so their agreement shows little, and RPBE has no dispersion, so it binds large fragments too weakly. A star marks what is adsorbed. Each fragment is alone in its cell on a clean face, where a film that grows is crowded and rough. Energies are electronic, with no zero-point energy unless they say so. The slab is Ru32Si32, with its lowest 32 atoms held, in a cell of 0.97 nm² by 25 Å, with a dipole correction. Its k-mesh is 2×2 shifted for structures and 3×3 for energies, which are extrapolated from a Gaussian smearing of 0.2 eV. Each energy had a search for lower electronic states. rev-vdW-DF2's also tested for a magnet, and the other methods have spin only where it found one. Wavenumbers are with the slab held still, so by the reduced mass the stretch of a bond to one of its atoms is too low, by up to about half where that atom is much the lighter. Reactants and products are each at their lowest found, and apart, from runs that aren't among those timed here. Atoms count as bonded within 1.22 times the sum of their covalent radii plus 0.1 Å, and hollows of different stacking aren't told apart.", "search": "The learned potential PET-MAD began 18 scans and 40 guesses with the bonds half made, and refined the lowest, which it also tried at 24 other places. Another learned potential climbed from 32 copies of the lowest tops. DFT tried 1 of the lowest paths, and a lower one may exist. Moves between sites and conformers are taken to be faster than the step. One calculator jumped between all these structures, which is the likely cause of any warning on its trajectory's energy.", "known_errors": ["Against 15 barriers of small molecules on Ru, Rh, Ir and NiAl, derived from measurements (three are those of functionals that match molecular beams, one of them RPBE), the mean absolute error was 0.41 eV (46% of the mean size) in rev-vdW-DF2, 0.50 (55%) in r²SCAN+rVV10, 0.35 (39%) in optB88-vdW and 0.16 (18%) in RPBE. On average rev-vdW-DF2 put the 7 from the gas 0.56 eV (77%) too low, the 5 splittings on the surface 0.29 eV (31%) too low and the 3 recombinations 0.28 eV (22%) too high. In rev-vdW-DF2, 29 differences between them of over 0.2 eV (0.87 on average) were 58% off, and 86% had the right sign. So rev-vdW-DF2 missed our pass mark (0.2 eV and 25%, with differences under 50% off and 85% right in sign). RPBE met it. Trends between faces are barely tested. No measured case had a halogen, a precursor or a large ligand, or was on Mo or a silicide.", "In all 26 whole reactions that were checked against tabulated enthalpies (of metal halides, carbonyls and RuO₄), all four methods put the way from the gaseous precursor to the film too far uphill, by a mean 1.6 to 1.9 eV a molecule (47% to 57% of the mean size). Their spread doesn't show this error, and how it's shared among the steps is unknown.", "A random 162 steps were searched again on PET-MAD alone, about three times as hard and from another seed. In rev-vdW-DF2 its top was over 0.1 eV lower (about 14% of a typical barrier) in 24, and that much higher in 11. Only 10 of the lower ones were converged saddles that lead to the products, and those were at most 0.5 eV lower.", "As a test of the program alone, VASP made r²SCAN+rVV10 single points on the same structures for 1099 steps of smaller fragments without spin. Its barriers differed from our DFT code's by a mean 0.004 eV (0.6% of their mean size), and by at most 0.03."], "outcome": "The top is a saddle that was converged on DFT's forces, with a negative curvature along its mode. DFT relaxations from its two sides gave the structures before and after it. Those could stop at 0.05 eV/Å, so either may be a shelf and no true minimum.", "top_above_the_reactants_eV": {"rev-vdW-DF2": 0.53, "r²SCAN+rVV10": 0.55, "optB88-vdW": 0.47, "RPBE": 0.29, "range": "0.26 eV, 57% of their mean size (0.08 eV without RPBE)"}, "reaction_energy_eV": {"rev-vdW-DF2": 0.32, "r²SCAN+rVV10": 0.35, "optB88-vdW": 0.27, "RPBE": 0.17, "range": "0.18 eV, 65% of their mean size (0.08 eV without RPBE)", "signs": "agree"}, "rates": {"about": "By transition-state theory, at kT/h over the highest in free energy of the top and the two sides, with no tunnelling, diffusion or count of equivalent paths. Where two fragments meet, a constant is per site, and is to be multiplied by both coverages. The adsorbate's atoms vibrate harmonically on a rigid slab, with imaginary modes and those under 50 cm⁻¹ raised to that, which understates the entropy of what is loosely bound.", "°C": [200, 300, 400], "forward": {"rev-vdW-DF2_zero_point_change_to_the_top_eV": 0.04, "rev-vdW-DF2_prefactor_over_the_top_at_300_°C_per_s": "8.2e+12", "log10_rate_constant_per_s": {"rev-vdW-DF2": [6.7, 7.8, 8.6], "r²SCAN+rVV10": [6.5, 7.7, 8.4], "optB88-vdW": [7.4, 8.3, 9.0], "RPBE": [9.4, 10.0, 10.4], "range": [2.9, 2.3, 2.0], "range_without_RPBE": [0.9, 0.6, 0.6]}}, "backward": {"rev-vdW-DF2_zero_point_change_to_the_top_eV": 0.02, "rev-vdW-DF2_prefactor_over_the_top_at_300_°C_per_s": "2.8e+12", "log10_rate_constant_per_s": {"rev-vdW-DF2": [10.0, 10.5, 10.8], "r²SCAN+rVV10": [10.1, 10.5, 10.8], "optB88-vdW": [10.1, 10.5, 10.8], "RPBE": [11.0, 11.3, 11.5], "range": [1.0, 0.8, 0.7], "range_without_RPBE": [0.1, 0.0, 0.0]}}}, "in_rev-vdW-DF2": {"apart": {"Ru(tmm)(CO)*": "Ru to 2 Ru and 2 Si; C to 1 Ru (×2)", "Ru(tmm)*": "Ru to 2 Ru and 2 Si; C to 1 Ru", "CO*": "C to 1 Ru"}, "along_the_path": {"before": {"eV_against_the_top_on_the_structures_mesh": -0.3, "parting_Ru1–C12_Å": 1.96, "bonded": "Ru to 2 Ru and 2 Si; C to 1 Ru"}, "top": {"eV_against_the_top_on_the_structures_mesh": 0.0, "parting_Ru1–C12_Å": 2.53, "bonded": "Ru to 2 Ru and 2 Si; C to 1 Ru"}, "after": {"eV_against_the_top_on_the_structures_mesh": -0.04, "parting_Ru1–C12_Å": 3.03, "bonded": "Ru to 2 Ru and 2 Si; C to 1 Ru"}}, "at_the_top": {"bonds_to_the_slab_Å": {"Ru1–Si(s)": [2.4, 2.4], "Ru1–Ru(s)": [2.56, 2.99], "C12–Ru(s)": [1.93]}, "own_bonds_Å": {"Ru1–C2": 2.22, "Ru1–C5": 2.06, "C2–C5": 1.44, "Ru1–C6": 2.23, "C5–C6": 1.44, "Ru1–C9": 2.23, "C5–C9": 1.44, "Ru1–C12": 2.53, "C12–O13": 1.17}, "bader_charge_e": -0.37, "bader_charges_e": {"Ru1": 0.12, "C2": -0.14, "C5": -0.06, "C6": -0.12, "C9": -0.12, "C12": 0.82, "O13": -1.13}, "work_function_eV": {"clean": 5.14, "with_it": 4.79}, "d_band_centre_of_the_bonded_atoms_when_clean_eV": -1.33, "largest_move_of_a_slab_atom_Å": 0.2, "wavenumbers_cm-1": "82i 52 64 83 140 143 157 182 319 324 339 373 419 427 441 449 727 740 759 768 891 896 909 937 965 1010 1012 1330 1331 1442 1445 1456 1872 3044 3049 3051 3132 3149 3151", "structure_Å": "Ru1 0.00 0.00 1.73; C2 -1.45 1.03 3.06; H3 -2.45 0.61 3.04; H4 -1.39 2.12 3.03; C5 -0.40 0.30 3.72; C6 0.92 0.85 3.58; H7 1.78 0.30 3.96; H8 1.03 1.93 3.50; C9 -0.48 -1.13 3.59; H10 0.32 -1.75 3.98; H11 -1.47 -1.60 3.52; C12 2.06 -1.46 1.96; O13 2.49 -1.75 3.00; Si(s) 1.27 1.12 0.03; Si(s) -0.64 -1.58 0.03; Ru(s) 2.01 -1.42 0.03; Ru(s) -1.45 1.02 -0.12"}}, "run_times": ["a search for a fragment's poses with the learned potential PET-MAD (77 atoms): 493 s on 16 vCPUs (AMD EPYC).", "a search for a step's saddles with the learned potential PET-MAD (77 atoms): 645 s on 16 vCPUs (Intel Xeon).", "rev-vdW-DF2 search for a saddle and its ends in our DFT code, with the learned potential PET-MAD choosing the steps (77 atoms): 346 s on 16 vCPUs (AMD EPYC).", "rev-vdW-DF2 relaxation of a slab in our DFT code (64 atoms): 22 s on 16 vCPUs (AMD EPYC).", "rev-vdW-DF2 single point on a slab in our DFT code, with a search for lower electronic states, 3 runs (64 to 77 atoms): 13 to 295 s each on 16 vCPUs (AMD EPYC).", "r²SCAN+rVV10 single point on a slab in our DFT code, with a search for lower electronic states, 2 runs (64 to 77 atoms): 79 to 284 s each on 16 vCPUs (AMD EPYC, Intel Xeon).", "optB88-vdW single point on a slab in our DFT code, with a search for lower electronic states, 2 runs (64 to 77 atoms): 22 to 73 s each on 16 vCPUs (AMD EPYC, Intel Xeon).", "RPBE single point on a slab in our DFT code, with a search for lower electronic states, 2 runs (64 to 77 atoms): 19 to 28 s each on 16 vCPUs (AMD EPYC).", "searches for saddles and their ends with a learned potential, and not DFT (77 atoms): 26 s on one shared H100.", "rev-vdW-DF2 force constants of an adsorbate by finite differences in our DFT code, 3 runs (77 atoms): 255 to 529 s each on 16 vCPUs (AMD EPYC, Intel Xeon)."]}